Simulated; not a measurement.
{"material": "amorphous La₅₀Hf₃₆Bi₁₄ oxide", "nominal_atomic_percent": {"Bi": 5.22, "Hf": 13.43, "La": 18.66, "O": 62.69}, "how_its_cells_were_made": "The learned potential PET-MAD-S 1.6 cooled 6 melts of about 100 atoms (starting temperature 4300 to 4500 K) at 95 to 99 K/ps, with its pressure corrected to DFT's, to 45% of their starting temperature, and then to 300 K in a few ps. VASP, in r²SCAN+rVV10 without spin, then relaxed each glass's atoms and volume at 0 K. Springs kept the hot anions from pairing. So fast a quench leaves more disorder than a real glass has, and the composition may really crystallise or unmix.", "cell": "Number 3 of 6. One cell's values scatter about the glass's.", "atoms_in_the_cell": {"Bi": 6, "Hf": 13, "La": 18, "O": 62}, "structure": {"method": "A learned potential's quench, last relaxed in r²SCAN+rVV10 by our DFT code.", "cubic_cell_side_angstrom": 11.522, "positions_angstrom": {"Bi": [[5.35, 2.49, 5.41], [7.0, 0.9, 8.39], [4.74, 4.83, 8.1], [8.72, 8.28, 3.47], [5.13, 9.05, 8.62], [0.0, 4.94, 3.63]], "Hf": [[8.07, 4.52, 5.59], [8.21, 3.59, 10.87], [2.36, 6.76, 11.04], [0.95, 8.98, 8.64], [9.38, 3.04, 8.0], [9.69, 10.52, 0.74], [6.13, 10.54, 2.55], [9.97, 7.11, 6.38], [6.16, 10.51, 5.61], [7.83, 6.03, 8.86], [0.21, 11.52, 3.12], [3.0, 3.77, 10.84], [5.52, 1.86, 0.07]], "La": [[3.55, 0.96, 8.75], [3.34, 1.25, 2.67], [5.76, 6.93, 5.06], [9.82, 11.04, 5.99], [3.57, 4.82, 2.62], [2.64, 10.5, 5.55], [0.02, 0.8, 9.14], [8.5, 1.55, 2.95], [5.79, 7.24, 0.38], [0.97, 8.18, 3.06], [2.06, 6.87, 6.02], [8.78, 9.61, 9.12], [9.98, 6.63, 0.13], [0.38, 5.11, 8.68], [3.06, 10.05, 0.18], [1.57, 2.66, 5.93], [11.45, 2.95, 0.56], [7.53, 5.0, 2.36]], "O": [[1.19, 4.93, 11.17], [7.24, 1.69, 10.49], [1.35, 4.76, 6.62], [7.41, 5.58, 10.95], [4.16, 5.98, 6.46], [0.13, 7.31, 7.47], [6.5, 7.59, 9.39], [2.16, 7.92, 1.06], [3.67, 2.96, 4.27], [8.26, 6.47, 4.61], [2.81, 8.49, 4.49], [4.37, 0.33, 10.87], [10.31, 0.94, 4.27], [4.58, 2.9, 9.93], [2.44, 8.92, 7.39], [6.62, 10.53, 9.38], [5.44, 6.2, 2.63], [6.18, 4.33, 4.69], [1.71, 2.3, 10.29], [10.42, 0.88, 1.59], [3.81, 8.02, 10.41], [1.25, 3.42, 2.37], [9.65, 5.01, 6.84], [0.34, 10.12, 4.55], [4.68, 10.98, 4.05], [8.03, 7.15, 1.7], [10.99, 9.79, 2.02], [1.82, 11.28, 1.8], [1.81, 0.78, 7.28], [10.06, 11.19, 10.47], [5.64, 0.85, 1.85], [9.94, 2.73, 10.05], [9.47, 4.17, 0.88], [9.23, 8.8, 11.25], [0.75, 7.5, 10.03], [4.11, 3.0, 7.1], [6.99, 5.75, 6.98], [7.62, 10.82, 6.93], [6.71, 9.02, 3.96], [11.22, 6.91, 4.81], [1.92, 5.87, 3.74], [8.02, 2.75, 6.45], [7.32, 0.11, 4.29], [7.7, 3.9, 8.89], [9.24, 8.83, 5.69], [11.07, 6.31, 2.13], [8.02, 10.76, 1.78], [3.87, 2.89, 0.98], [6.9, 3.2, 0.98], [1.77, 10.52, 9.73], [2.89, 5.17, 9.22], [1.68, 0.89, 4.26], [9.19, 0.99, 8.1], [10.99, 10.14, 7.97], [8.99, 7.51, 8.18], [9.7, 5.39, 9.66], [11.32, 2.8, 7.66], [8.81, 3.76, 3.86], [3.81, 5.51, 0.3], [4.81, 11.45, 6.83], [5.21, 9.39, 1.24], [5.66, 8.76, 6.52]]}}, "density": {"method": "The volume that VASP's r²SCAN+rVV10 gave after the learned potential's quench.", "known_error": "It was 4% from the measured density (root mean square) in 45 oxide glasses and dense films.", "g_per_cm3": 7.67}, "thermal_conductivity": {"method": "Calculated by the harmonic theory of Allen and Feldman, in r²SCAN+rVV10 without spin, by our plane-wave PAW DFT code. That relaxed the cell's atoms again at its volume, to 0.003 eV/Å, and found its force constants by perturbation theory, at 500 eV and Γ. They were interpolated to 4×4×4 wavevectors, with the long-ranged forces of the Born charges. A mode's diffusivity sums its couplings to the others by the heat flux, and we gave that sum's delta function a Gaussian's standard deviation of 0.88 meV, which is four spacings of the lower half of the modes. The modes have Bose–Einstein statistics, and the structure is frozen at every temperature. Anharmonicity, the long free paths of sound waves, any electrons' heat and a film's interfaces are left out.", "known_error": "It usually reads low, and it failed its check on films. For about 55 bulk oxide glasses at room temperature, it gave a median 0.8 of the measured value, and 0.65 to 1.1 for eight in ten. About a quarter of those were measured as diffusivities, which we multiplied by our own heat capacities. For 19 oxide and nitride films the median was 0.8 too, but that range was 0.5 to 1.6, and it predicted the changes between one laboratory's films no better than assuming none. In–Zn and In–Ga–Zn oxides read 0.45 to 0.75, and no oxide of Hf or Zr could be checked. Other temperatures are nearly unchecked, and the cold values can be much lower still, as Si₃N₄'s was at 100 K.", "at_300_k_w_per_m_k": 0.698, "along_x_y_and_z_at_300_k_w_per_m_k": [0.662, 0.678, 0.755], "by_temperature_w_per_m_k": {"100 K": 0.397, "150 K": 0.519, "200 K": 0.603, "250 K": 0.66, "300 K": 0.698, "400 K": 0.744, "500 K": 0.769, "600 K": 0.783}}, "dielectric_response": {"method": "Perturbation theory in r²SCAN+rVV10 by our DFT code, on a shifted 2×2×2 mesh, with the ions' part from the harmonic modes at Γ. One soft mode can dominate that part in a cell.", "known_error": "These weren't themselves checked against measurements. In 356 oxide cells both constants were a median 2% above those of a method in VASP, whose static constant erred by about 25% against measured oxides. That one was 1.6 to 1.8 times too high for five of nine films with much La or Zr, and only 0.4 to 0.6 of the four highest measured constants, those of Nb₂O₅, SrTa₂O₆, LaLuO₃ and a bismuth borate.", "electronic_dielectric_constant": 4.46, "static_dielectric_constant": 25.1, "mean_born_charges_e": {"Bi": 3.82, "Hf": 4.81, "La": 4.23, "O": -2.61}}, "run_times": ["r²SCAN+rVV10 relaxation, perturbation theory with a field and Allen–Feldman sums in our DFT code (99 atoms): 894 s on 16 vCPUs (AMD EPYC)."]}